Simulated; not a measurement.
{"formula": "BeAl2O4", "space_group": "Pnma", "property": "a U for most anions' p and metals' d shells, and the gap", "method": {"name": "ACBN0, starting from the crystal as relaxed in r²SCAN", "program": "Octopus 16.4; Quantum ESPRESSO 7.5", "run_in": "PBEsol+U by ACBN0", "as_run": ["Octopus calculated a U, less its J, for each shell below, from its own orbitals and occupations by ACBN0, self-consistently in PBEsol, without spin or spin–orbit coupling and with no atom moved."], "by_quantity": ["band gap: PBEsol with ACBN0's U's"], "in_general": "ACBN0 gives most anions' p shells and most metals' filled or filling d shells a U, from their Hartree–Fock energy, self-consistently in PBEsol without spin–orbit coupling. Its orbitals aren't orthogonalised, which can change gaps by 1 eV. A magnet starts from its ground state's order, and its orbitals' states aren't searched. On 67 crystals, four magnetic, our tests missed measured gaps by 0.5 eV on average, and by up to 2.4. Octopus calculates the U's and the bands, and Quantum ESPRESSO checks the gap with the same U's. Our own scripts read the gaps from them."}, "notes": ["Octopus calculated a U, less its J, for each shell below, from its own orbitals and occupations by ACBN0, self-consistently in PBEsol, without spin or spin–orbit coupling and with no atom moved.", "The band edges were sought on the k-mesh, and at the ground state's own edges and nearest valleys."], "structure": {"cell": {"a": 9.403, "b": 5.473, "c": 4.422}, "sites": [["Be", "4c", 0.0925, 0.25, 0.4328], ["Al", "4a", 0, 0, 0], ["Al", "4c", 0.2726, 0.25, 0.9949], ["O", "4c", 0.0903, 0.25, 0.7868], ["O", "4c", 0.4333, 0.25, 0.241], ["O", "8d", 0.1632, 0.0157, 0.2568]], "relaxed_in": "r²SCAN", "starting_structure": "a measured one from the Crystallography Open Database"}, "values": {"band_gap_by_ACBN0_in_eV": 9.75, "mean_U_of_the_most_electronegative_anion's_p_shell_by_ACBN0_in_eV": 9.6}, "notes_on_the_results": {"notes": ["Hubbard U: O1 2p 9.92, O2 2p 9.70 and O3 2p 9.48 eV. No other shell gets one. A state counts towards a U by its share on that shell, so the U is smaller, often by half, where the shell's band mixes with another.", "Band gap: those U's give 9.75 eV (Quantum ESPRESSO, which checks it, gives 9.70 eV). It is direct. In plain PBEsol, on the same structure, the gap is 6.46 eV."]}, "run_times": {"this_calculation": ["Octopus, PBEsol ACBN0 self-consistent DFT+U ground state with a second run without U (28 atoms, 32 k-points, 26×32×56 real-space grid): 23 min on 16 vCPUs (Intel Xeon)."]}}